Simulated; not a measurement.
{"formula": "Ca2YFe4SbO12", "space_group": "P-1", "property": "electric field gradients and quadrupole couplings", "method": {"name": "r²SCAN+U (U = 2.5 eV on Fe)", "program": "dft", "known_error": "In our tests on 74 crystals, none a known magnet or with a U, 83 quadrupole couplings lay typically 10% from the measured ones, but small ones can be far off, and in four salts with nearly degenerate d orbitals Fe's Mössbauer splittings were mostly 1.6 to 3 times too large."}, "notes": ["The gradients are for atoms at rest. Vzz is the tensor's principal value of largest size. A coupling is the size of eQVzz/h, for the isotope's tabulated quadrupole moment Q (Stone, IAEA, INDC(NDS)-0833, 2021). A site's number counts its element's sites in the structure's order.", "Spin–orbit coupling is left out, which can move the gradients at and beside Sb. In our tests it moved some heavy elements' by next to nothing, and Bi's in Bi₂Se₃ by over half.", "The gradients are those of the magnetic state, whose order, uneven filling of the orbitals or slight distortion can give a site a gradient or an asymmetry that the structure's symmetry forbids. Where it makes a site's atoms differ, the largest is given. An NQR line leaves out the hyperfine field of that order, which would split it.", "The remaining notes are on the crystal's structure and ground state.", "In our tests on oxides, the gap in r²SCAN with a U missed measured ones by 0.5 eV on average, and was about as often too wide as too narrow.", "r²SCAN+U can choose the wrong magnetic order, or give one to a crystal that really has none."], "caution": "Some of these results are doubtful; see the notes after them.", "structure": {"cell": {"a": 10.826, "b": 10.843, "c": 10.843, "alpha": 109.56, "beta": 109.29, "gamma": 109.37}, "sites": [["Ca", "2i", 0.125, 0.379, 0.7593], ["Ca", "2i", 0.25, 0.1224, 0.8792], ["Ca", "2i", 0.2499, 0.6206, 0.3693], ["Ca", "2i", 0.3812, 0.2614, 0.6268], ["Y", "2i", 0.1235, 0.7539, 0.8836], ["Y", "2i", 0.3703, 0.1313, 0.2456], ["Fe", "1a", 0, 0, 0], ["Fe", "1c", 0, 0.5, 0], ["Fe", "1d", 0.5, 0, 0], ["Fe", "1h", 0.5, 0.5, 0.5], ["Fe", "2i", 0.1238, 0.8683, 0.2454], ["Fe", "2i", 0.1264, 0.2445, 0.3712], ["Fe", "2i", 0.2499, 0.373, 0.1301], ["Fe", "2i", 0.2499, 0.8735, 0.6301], ["Fe", "2i", 0.3742, 0.7518, 0.1247], ["Fe", "2i", 0.3759, 0.6278, 0.7511], ["Sb", "1b", 0, 0, 0.5], ["Sb", "1e", 0.5, 0.5, 0], ["Sb", "1f", 0.5, 0, 0.5], ["Sb", "1g", 0, 0.5, 0.5], ["O", "2i", 0.022, 0.1164, 0.6992], ["O", "2i", 0.024, 0.8989, 0.8245], ["O", "2i", 0.0763, 0.3996, 0.3788], ["O", "2i", 0.083, 0.6766, 0.2012], ["O", "2i", 0.0892, 0.4078, 0.1181], ["O", "2i", 0.0974, 0.6744, 0.4778], ["O", "2i", 0.1184, 0.1988, 0.5235], ["O", "2i", 0.1253, 0.9195, 0.0976], ["O", "2i", 0.1732, 0.5816, 0.7011], ["O", "2i", 0.1795, 0.6023, 0.977], ["O", "2i", 0.198, 0.02, 0.6165], ["O", "2i", 0.2061, 0.176, 0.0856], ["O", "2i", 0.2941, 0.9123, 0.8223], ["O", "2i", 0.3023, 0.3827, 0.9794], ["O", "2i", 0.3207, 0.2909, 0.4113], ["O", "2i", 0.3257, 0.0226, 0.399], ["O", "2i", 0.3753, 0.9054, 0.083], ["O", "2i", 0.3799, 0.4777, 0.8024], ["O", "2i", 0.4044, 0.5223, 0.3224], ["O", "2i", 0.4065, 0.8831, 0.5836], ["O", "2i", 0.4206, 0.6244, 0.6006], ["O", "2i", 0.4225, 0.8026, 0.3267], ["O", "2i", 0.4762, 0.1766, 0.0996], ["O", "2i", 0.4768, 0.3007, 0.8813]], "relaxed_in": "r²SCAN+U (U = 2.5 eV on Fe)", "starting_structure": "a calculated one from the Materials Project"}, "values": {"sites": {"Ca1": {"Vzz_1e21_V_per_m2": 1.77, "asymmetry": 0.9, "isotope": "43Ca", "quadrupole_coupling_size_MHz": 1.75, "highest_NQR_line_MHz": 0.341}, "Ca2": {"Vzz_1e21_V_per_m2": 1.64, "asymmetry": 0.69, "isotope": "43Ca", "quadrupole_coupling_size_MHz": 1.62, "highest_NQR_line_MHz": 0.329}, "Ca3": {"Vzz_1e21_V_per_m2": 1.81, "asymmetry": 0.75, "isotope": "43Ca", "quadrupole_coupling_size_MHz": 1.78, "highest_NQR_line_MHz": 0.359}, "Ca4": {"Vzz_1e21_V_per_m2": 1.75, "asymmetry": 0.53, "isotope": "43Ca", "quadrupole_coupling_size_MHz": 1.73, "highest_NQR_line_MHz": 0.36}, "Y1": {"Vzz_1e21_V_per_m2": 4.61, "asymmetry": 0.96}, "Y2": {"Vzz_1e21_V_per_m2": 3.99, "asymmetry": 0.84}, "Fe1": {"Vzz_1e21_V_per_m2": 2.92, "asymmetry": 0.62}, "Fe2": {"Vzz_1e21_V_per_m2": 2.81, "asymmetry": 0.85}, "Fe3": {"Vzz_1e21_V_per_m2": 2.58, "asymmetry": 0.82}, "Fe4": {"Vzz_1e21_V_per_m2": -3.26, "asymmetry": 0.89}, "Fe5": {"Vzz_1e21_V_per_m2": -6.69, "asymmetry": 0.58}, "Fe6": {"Vzz_1e21_V_per_m2": -6.6, "asymmetry": 0.61}, "Fe7": {"Vzz_1e21_V_per_m2": 4.65, "asymmetry": 0.89}, "Fe8": {"Vzz_1e21_V_per_m2": -5.17, "asymmetry": 0.58}, "Fe9": {"Vzz_1e21_V_per_m2": -5.15, "asymmetry": 0.86}, "Fe10": {"Vzz_1e21_V_per_m2": -5.08, "asymmetry": 0.91}, "Sb1": {"Vzz_1e21_V_per_m2": -1.23, "asymmetry": 0.59, "Vzz_axis": "at 32° to its shortest bond (to O)", "isotope": "121Sb", "quadrupole_coupling_size_MHz": 16.1, "highest_NQR_line_MHz": 4.57}, "Sb2": {"Vzz_1e21_V_per_m2": -1.88, "asymmetry": 0.24, "Vzz_axis": "at 22° to its shortest bond (to O)", "isotope": "121Sb", "quadrupole_coupling_size_MHz": 24.7, "highest_NQR_line_MHz": 7.32}, "Sb3": {"Vzz_1e21_V_per_m2": 3.31, "asymmetry": 0.72, "Vzz_axis": "at 90° to its shortest bond (to O)", "isotope": "121Sb", "quadrupole_coupling_size_MHz": 43.4, "highest_NQR_line_MHz": 12.0}, "Sb4": {"Vzz_1e21_V_per_m2": 3.16, "asymmetry": 0.68, "Vzz_axis": "at 89° to its shortest bond (to O)", "isotope": "121Sb", "quadrupole_coupling_size_MHz": 41.5, "highest_NQR_line_MHz": 11.6}, "O1": {"Vzz_1e21_V_per_m2": 8.01, "asymmetry": 0.39, "isotope": "17O", "quadrupole_coupling_size_MHz": 4.96, "highest_NQR_line_MHz": 1.45}, "O2": {"Vzz_1e21_V_per_m2": 3.22, "asymmetry": 0.31, "isotope": "17O", "quadrupole_coupling_size_MHz": 1.99, "highest_NQR_line_MHz": 0.588}, "O3": {"Vzz_1e21_V_per_m2": 7.51, "asymmetry": 0.3, "isotope": "17O", "quadrupole_coupling_size_MHz": 4.65, "highest_NQR_line_MHz": 1.37}, "O4": {"Vzz_1e21_V_per_m2": 3.65, "asymmetry": 0.62, "isotope": "17O", "quadrupole_coupling_size_MHz": 2.26, "highest_NQR_line_MHz": 0.636}, "O5": {"Vzz_1e21_V_per_m2": -3.66, "asymmetry": 0.99, "isotope": "17O", "quadrupole_coupling_size_MHz": 2.26, "highest_NQR_line_MHz": 0.6}, "O6": {"Vzz_1e21_V_per_m2": 7.7, "asymmetry": 0.4, "isotope": "17O", "quadrupole_coupling_size_MHz": 4.77, "highest_NQR_line_MHz": 1.39}, "O7": {"Vzz_1e21_V_per_m2": 7.73, "asymmetry": 0.45, "isotope": "17O", "quadrupole_coupling_size_MHz": 4.78, "highest_NQR_line_MHz": 1.38}, "O8": {"Vzz_1e21_V_per_m2": 3.13, "asymmetry": 0.65, "isotope": "17O", "quadrupole_coupling_size_MHz": 1.94, "highest_NQR_line_MHz": 0.543}, "O9": {"Vzz_1e21_V_per_m2": 7.3, "asymmetry": 0.56, "isotope": "17O", "quadrupole_coupling_size_MHz": 4.52, "highest_NQR_line_MHz": 1.29}, "O10": {"Vzz_1e21_V_per_m2": 3.55, "asymmetry": 0.47, "isotope": "17O", "quadrupole_coupling_size_MHz": 2.2, "highest_NQR_line_MHz": 0.633}, "O11": {"Vzz_1e21_V_per_m2": 7.81, "asymmetry": 0.41, "isotope": "17O", "quadrupole_coupling_size_MHz": 4.83, "highest_NQR_line_MHz": 1.41}, "O12": {"Vzz_1e21_V_per_m2": 3.47, "asymmetry": 0.96, "isotope": "17O", "quadrupole_coupling_size_MHz": 2.15, "highest_NQR_line_MHz": 0.572}, "O13": {"Vzz_1e21_V_per_m2": -3.44, "asymmetry": 0.99, "isotope": "17O", "quadrupole_coupling_size_MHz": 2.13, "highest_NQR_line_MHz": 0.565}, "O14": {"Vzz_1e21_V_per_m2": 8.12, "asymmetry": 0.36, "isotope": "17O", "quadrupole_coupling_size_MHz": 5.03, "highest_NQR_line_MHz": 1.47}, "O15": {"Vzz_1e21_V_per_m2": -3.61, "asymmetry": 0.99, "isotope": "17O", "quadrupole_coupling_size_MHz": 2.23, "highest_NQR_line_MHz": 0.592}, "O16": {"Vzz_1e21_V_per_m2": 7.21, "asymmetry": 0.35, "isotope": "17O", "quadrupole_coupling_size_MHz": 4.46, "highest_NQR_line_MHz": 1.31}, "O17": {"Vzz_1e21_V_per_m2": 2.91, "asymmetry": 0.87, "isotope": "17O", "quadrupole_coupling_size_MHz": 1.8, "highest_NQR_line_MHz": 0.486}, "O18": {"Vzz_1e21_V_per_m2": 7.72, "asymmetry": 0.39, "isotope": "17O", "quadrupole_coupling_size_MHz": 4.78, "highest_NQR_line_MHz": 1.39}, "O19": {"Vzz_1e21_V_per_m2": 3.9, "asymmetry": 0.65, "isotope": "17O", "quadrupole_coupling_size_MHz": 2.41, "highest_NQR_line_MHz": 0.676}, "O20": {"Vzz_1e21_V_per_m2": 7.46, "asymmetry": 0.49, "isotope": "17O", "quadrupole_coupling_size_MHz": 4.62, "highest_NQR_line_MHz": 1.33}, "O21": {"Vzz_1e21_V_per_m2": 3.36, "asymmetry": 0.43, "isotope": "17O", "quadrupole_coupling_size_MHz": 2.08, "highest_NQR_line_MHz": 0.604}, "O22": {"Vzz_1e21_V_per_m2": 7.96, "asymmetry": 0.37, "isotope": "17O", "quadrupole_coupling_size_MHz": 4.93, "highest_NQR_line_MHz": 1.44}, "O23": {"Vzz_1e21_V_per_m2": 3.53, "asymmetry": 0.43, "isotope": "17O", "quadrupole_coupling_size_MHz": 2.19, "highest_NQR_line_MHz": 0.634}, "O24": {"Vzz_1e21_V_per_m2": 7.67, "asymmetry": 0.36, "isotope": "17O", "quadrupole_coupling_size_MHz": 4.75, "highest_NQR_line_MHz": 1.39}}}, "ground_state": {"method": "r²SCAN+U", "program": "dft", "energy_above_hull_meV_per_atom": 0, "magnetic_order": "ferrimagnetic"}, "notes_on_the_results": {"notes": ["By Löwdin's projections, Sb2's p orbital along the axis of Vzz holds 0.58 electrons, and the two across it 0.59 each on average; Sb3's p orbital along the axis of Vzz holds 0.60 electrons, and the two across it 0.59 each on average; Sb4's p orbital along the axis of Vzz holds 0.60 electrons, and the two across it 0.59 each on average. These counts move charge from anions to cations, so they compare only between sites with like neighbours, and to about 0.03 electron. In our tests an imbalance of under 0.2 electron followed the gradient poorly.", "Where the asymmetry is near 1, Vzz's sign and axis say little."]}, "run_times": {"this_property": ["r²SCAN+U single point with electric field gradients (80 atoms, 48 k-points, spin-polarised): 13 min on 16 vCPUs (Intel Xeon).", "r²SCAN+U single point (80 atoms, 48 k-points, spin-polarised): 7.0 min on 32 vCPUs (Intel Xeon).", "Together these used 7.3 vCPU-hours."]}}